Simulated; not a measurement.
{"formula": "SrTiO3", "space_group": "I4/mcm", "property": "Seebeck coefficient against doping and temperature", "of": {"carriers": "electrons"}, "method": {"name": "Boltzmann equation at a constant relaxation time, on r²SCAN's bands with spin–orbit coupling", "program": "The DFT code and BoltzTraP2 26.3.1"}, "notes": ["BoltzTraP2 interpolated the bands from 220 k-points that symmetry leaves distinct, and misses further points near the edges by about 1 meV.", "Each mass is that of one parabolic band with as many electrons and the same conductivity or Seebeck coefficient.", "The values without an axis are for grains of all orientations side by side.", "While one sign of carrier conducts, the coefficient depends on how the relaxation time changes with energy, and not on its length. The second set of values has scattering in proportion to the density of states, which in doped crystals missed measurements by more, nearly always falling short, and sometimes had the wrong sign.", "Doping only moves the Fermi level in the static crystal's bands, which is crude at 10²¹ per cm³. Phonon drag and polarons are left out, and whether the crystal can be so doped or so heated isn't calculated.", "The remaining notes are on the crystal's structure and ground state.", "The gap in r²SCAN is typically 20 to 30% too narrow, by our tests."], "caution": "Some of these results are doubtful; see the notes after them.", "structure": {"cell": {"a": 5.518, "c": 7.827}, "sites": [["Sr", "4b", 0, 0.5, 0.25], ["Ti", "4c", 0, 0, 0], ["O", "4a", 0, 0, 0.25], ["O", "8h", 0.2333, 0.7333, 0]], "relaxed_in": "r²SCAN", "starting_structure": "a calculated one from the Materials Project"}, "values": {"net_doping_per_cm3": [1e+18, 1e+19, 1e+20, 1e+21], "seebeck_coefficient_microvolt_per_K": {"300 K": [-612, -414, -226, -83], "600 K": [-712, -513, -318, -139], "900 K": [-762, -563, -366, -177]}, "seebeck_coefficient_with_scattering_by_density_of_states_microvolt_per_K": {"300 K": [-529, -334, -161, -52], "600 K": [-646, -448, -257, -105], "900 K": [-710, -512, -317, -144]}, "seebeck_coefficient_by_axis_microvolt_per_K": {"a": {"300 K": [-616, -419, -230, -84], "600 K": [-714, -516, -320, -140], "900 K": [-763, -565, -367, -178]}, "c": {"300 K": [-604, -407, -221, -82], "600 K": [-708, -510, -314, -137], "900 K": [-759, -560, -363, -175]}}, "conductivity_over_relaxation_time_1e18_per_ohm_m_s": {"300 K": [0.038, 0.38, 3.8, 37], "600 K": [0.037, 0.37, 3.7, 36], "900 K": [0.036, 0.36, 3.6, 34]}, "conductivity_over_relaxation_time_by_axis_1e18_per_ohm_m_s": {"a": {"300 K": [0.036, 0.36, 3.7, 36], "600 K": [0.036, 0.36, 3.6, 35], "900 K": [0.035, 0.35, 3.5, 34]}, "c": {"300 K": [0.043, 0.43, 4.2, 39], "600 K": [0.04, 0.4, 3.9, 37], "900 K": [0.037, 0.37, 3.7, 36]}}, "fermi_level_above_the_conduction_band_bottom_eV": {"300 K": [-0.11, -0.05, 0.02, 0.14], "600 K": [-0.28, -0.16, -0.04, 0.12], "900 K": [-0.48, -0.3, -0.12, 0.09]}, "conductivity_mass_in_electron_masses": {"300 K": [0.73, 0.73, 0.74, 0.76], "600 K": [0.76, 0.76, 0.76, 0.79], "900 K": [0.79, 0.79, 0.79, 0.82]}, "seebeck_mass_in_electron_masses": {"300 K": [2.5, 2.5, 2.6, 2.9], "600 K": [2.7, 2.7, 2.7, 2.7], "900 K": [2.7, 2.7, 2.7, 2.6]}, "highest_power_factor_over_relaxation_time_1e10_W_per_m_K2_s": {"300 K": 27, "600 K": 70, "900 K": 110}, "doping_at_that_power_factor_per_cm3": {"300 K": 6e+20, "600 K": 9e+20, "900 K": 1e+21}, "seebeck_coefficient_at_that_power_factor_microvolt_per_K": {"300 K": -110, "600 K": -147, "900 K": -177}, "gap_of_these_bands_eV": 2.29}, "ground_state": {"method": "r²SCAN", "program": "dft", "energy_above_hull_meV_per_atom": 0, "magnetic_order": "none"}, "notes_on_the_results": {"notes": ["The bands have a gap of 2.29 eV, against a gap of 2.31 eV without spin–orbit coupling.", "Within 0.3 eV of their bottom, the conduction bands have minima at Γ (one valley, shared by 2 bands) and at Γ (one valley, 0.03 eV higher).", "The highest power factor is sought among the dopings of 10¹⁷ to 10²¹ per cm³ that give the coefficient the carriers' own sign, and leave the Fermi level within 0.5 eV of the gap. At 900 K it is still rising at one of those limits."], "on_the_method": {"known_error": "In our only tests with gaps over 1 eV in r²SCAN, on three oxides and TiCoSb, whose gaps reach 2.2 eV, it fell short of all 14 measured coefficients, typically by a third."}}, "run_times": {"this_property": ["r²SCAN+SOC single point with band energies, 3 runs (10 atoms, 75 k-points): from 9 s (bands at 40 k-points) to 14 s (bands at 115 k-points) on 16 vCPUs (AMD EPYC), summing to 34 s.", "BoltzTraP2, band interpolation and Boltzmann transport (10 atoms, 12 bands, 220 irreducible k-points): 9 s on 4 vCPUs (Intel Xeon).", "BoltzTraP2, band interpolation and search for valleys (10 atoms, 12 bands, 220 irreducible k-points): 4 s on 4 vCPUs (Intel Xeon).", "Together these used 9.9 vCPU-minutes."]}}